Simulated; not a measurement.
{"formula": "Ba11In6O3", "space_group": "I4/mcm", "property": "vacancy", "of": {"defect": "Ba vacancy", "site": ["Ba", "16i", 0.1261, 0.1261, 0.25], "charge": 0}, "method": {"name": "r²SCAN supercell, relaxed in a fixed cell", "program": "dft", "known_error": "In 25 pure metals the vacancy's energy was 0.3 eV from the measured one on average and up to 1.1 eV off; no alloy or metallic compound was checked, and of magnetic compounds only two oxides, whose O vacancies were 0.3 and 0.9 eV too high."}, "notes": ["It is in a supercell of 80 atoms that repeats every 11.2 Å.", "Its cell was run without spin, so no moment was looked for.", "In the compound the chemical potential of Ba is at most its element's, and wherever it is lower, the vacancy costs less by as much.", "An element's sites are numbered in the order in which the structure lists them."], "values": {"formation_energy_with_its_atom_put_in_its_element_eV": 1.47, "the_same_with_no_atom_moved_eV": 2.61, "element_as": "bcc Ba (space group Im-3m)", "change_of_net_moment_muB": null}, "structure": {"cell": {"a": 15.482, "c": 11.21}, "sites": [["Ba", "4c", 0, 0, 0], ["Ba", "8h", 0.2305, 0.7305, 0], ["Ba", "16i", 0.1261, 0.1261, 0.25], ["Ba", "16l", 0.1256, 0.6256, 0.2971], ["In", "8h", 0.0656, 0.5656, 0], ["In", "16k", 0.0008, 0.7571, 0], ["O", "4a", 0, 0, 0.25], ["O", "8e", 0.25, 0.25, 0.25]], "relaxed_in": "r²SCAN", "starting_structure": "a calculated one from the Materials Project"}, "ground_state": {"method": "r²SCAN", "program": "dft", "energy_above_hull_meV_per_atom": 0, "magnetic_order": "none"}, "notes_on_the_results": {"notes": ["Of the sites that DFT relaxed, the cheapest is Ba3.", "Relaxing moves the nearest atoms: 2 O by 0.21 Å outwards.", "A learned potential (PET-OMat) gave DFT its first guesses, and found no other low minimum by pushing the atoms around this vacancy. From the undistorted crystal, DFT reached the same energy. Also relaxed: Ba1, 0.01 eV higher (its largest move is Ba's 0.28 Å); Ba2, 0.11 eV higher (its largest move is Ba's 0.33 Å); Ba4, 0.27 eV higher (its largest move is Ba's 0.32 Å). Part of that comparison is only on the relaxation's coarser k-points."]}, "run_times": {"this_property": ["The learned potential PET-OMat, relaxations of a supercell with a vacancy (79 atoms, 4 defect positions): 66 s on 16 vCPUs (Intel Xeon).", "r²SCAN relaxation in a fixed cell, 8 runs (8 k-points): from 60 s to 95 s (both of those: 79 atoms, 4 steps) on 16 vCPUs (AMD EPYC), summing to 11 min.", "r²SCAN single point, 9 runs: from 29 s (40 atoms, 16 k-points) to 4.8 min (79 atoms, 54 k-points) on 16 vCPUs, summing to 15 min.", "Together these used 7.2 vCPU-hours.", "Its runs, timed or not, include those on the perfect crystal, but not any shared ones behind its element's energy."]}}